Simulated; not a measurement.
{"material": "amorphous Si₇₁Ca₂₉ oxide", "nominal_atomic_percent": {"Ca": 10.7, "O": 63.1, "Si": 26.2}, "how_its_cells_were_made": "The learned potential PET-MAD-S 1.6 cooled 6 melts of about 99 atoms (starting temperature 3900 to 4400 K) at 85 to 96 K/ps, with its pressure corrected to DFT's, to 45% of their starting temperature, and then to 300 K in a few ps. VASP, in r²SCAN+rVV10 without spin, then relaxed each glass's atoms and volume at 0 K. Springs kept the hot anions from pairing. So fast a quench leaves more disorder than a real glass has, and the composition may really crystallise or unmix.", "cell": "Number 5 of 6. One cell's values scatter about the glass's.", "atoms_in_the_cell": {"Ca": 10, "O": 62, "Si": 26}, "structure": {"method": "A learned potential's quench, last relaxed in r²SCAN+rVV10 by our DFT code.", "cubic_cell_side_angstrom": 11.089, "positions_angstrom": {"Ca": [[0.66, 4.18, 6.49], [2.01, 6.52, 1.61], [10.61, 4.24, 0.47], [3.81, 4.6, 7.74], [0.43, 1.16, 3.07], [3.46, 9.84, 1.67], [10.08, 2.13, 8.6], [8.87, 2.95, 5.26], [3.45, 0.56, 8.48], [6.76, 3.05, 8.62]], "O": [[3.63, 6.7, 3.8], [0.36, 10.56, 5.93], [6.08, 7.45, 8.84], [6.9, 0.81, 3.86], [8.45, 3.02, 10.28], [1.85, 9.28, 8.66], [3.35, 8.22, 6.63], [4.36, 9.27, 8.69], [10.41, 8.84, 4.22], [6.68, 2.88, 6.17], [0.42, 7.88, 6.35], [11.07, 10.79, 1.22], [7.02, 9.74, 8.09], [2.68, 5.14, 5.89], [9.16, 6.98, 7.19], [0.2, 11.04, 9.67], [1.53, 1.17, 7.72], [2.85, 6.83, 8.83], [1.27, 5.63, 10.81], [4.4, 1.82, 5.01], [9.03, 0.46, 10.79], [7.68, 5.45, 8.69], [3.3, 10.75, 5.81], [5.35, 4.84, 9.3], [8.11, 9.63, 3.42], [1.92, 8.93, 4.57], [5.84, 7.54, 2.44], [10.58, 4.52, 4.65], [3.99, 0.14, 10.72], [9.49, 0.87, 4.0], [11.07, 2.13, 10.93], [9.57, 4.21, 7.47], [1.73, 4.46, 8.48], [10.96, 5.74, 2.18], [7.0, 4.82, 3.48], [9.81, 8.45, 1.79], [4.48, 4.34, 4.14], [10.62, 2.03, 6.38], [7.81, 1.79, 1.55], [5.8, 0.45, 6.82], [8.5, 7.01, 3.78], [1.92, 4.83, 3.39], [6.51, 6.43, 0.03], [3.97, 7.45, 0.7], [4.54, 9.0, 4.3], [6.13, 9.69, 10.54], [0.23, 6.59, 8.59], [5.61, 2.7, 2.49], [8.12, 1.15, 7.99], [0.06, 3.18, 2.45], [0.18, 8.67, 10.71], [4.53, 2.47, 7.62], [8.09, 10.63, 5.85], [1.71, 1.6, 5.09], [5.0, 5.16, 1.71], [6.08, 6.89, 4.92], [5.72, 0.15, 1.59], [7.88, 5.31, 5.86], [2.9, 0.36, 3.19], [1.48, 8.74, 1.85], [6.49, 1.26, 10.42], [10.31, 9.03, 8.33]], "Si": [[5.3, 6.67, 1.12], [1.52, 5.84, 9.26], [3.3, 9.2, 5.35], [0.23, 4.58, 3.23], [8.24, 11.02, 4.28], [0.38, 9.49, 9.34], [3.14, 5.22, 4.38], [10.64, 0.62, 11.01], [5.38, 1.96, 6.31], [5.54, 4.24, 2.94], [7.34, 11.08, 7.22], [6.49, 1.35, 2.4], [0.47, 9.09, 5.28], [6.37, 6.02, 9.54], [3.14, 0.88, 4.67], [7.99, 1.69, 11.02], [7.42, 6.04, 4.49], [0.77, 1.01, 6.35], [8.6, 5.47, 7.33], [5.05, 7.52, 3.85], [10.56, 7.61, 7.61], [9.17, 8.41, 3.28], [5.54, 0.05, 11.03], [3.1, 8.32, 8.24], [0.09, 9.1, 1.2], [5.95, 9.04, 9.05]]}}, "density": {"method": "The volume that VASP's r²SCAN+rVV10 gave after the learned potential's quench.", "known_error": "It was 4% from the measured density (root mean square) in 45 oxide glasses and dense films.", "g_per_cm3": 2.59}, "thermal_conductivity": {"method": "Calculated by the harmonic theory of Allen and Feldman, in r²SCAN+rVV10 without spin, by our plane-wave PAW DFT code. That relaxed the cell's atoms again at its volume, to 0.003 eV/Å, and found its force constants by perturbation theory, at 500 eV and Γ. They were interpolated to 4×4×4 wavevectors, with the long-ranged forces of the Born charges. A mode's diffusivity sums its couplings to the others by the heat flux, and we gave that sum's delta function a Gaussian's standard deviation of 1.4 meV, which is four spacings of the lower half of the modes. The modes have Bose–Einstein statistics, and the structure is frozen at every temperature. Anharmonicity, the long free paths of sound waves, any electrons' heat and a film's interfaces are left out.", "known_error": "It usually reads low, and it failed its check on films. For about 55 bulk oxide glasses at room temperature, it gave a median 0.8 of the measured value, and 0.65 to 1.1 for eight in ten. About a quarter of those were measured as diffusivities, which we multiplied by our own heat capacities. For 19 oxide and nitride films the median was 0.8 too, but that range was 0.5 to 1.6, and it predicted the changes between one laboratory's films no better than assuming none. In–Zn and In–Ga–Zn oxides read 0.45 to 0.75, and no oxide of Hf or Zr could be checked. Other temperatures are nearly unchecked, and the cold values can be much lower still, as Si₃N₄'s was at 100 K.", "at_300_k_w_per_m_k": 0.808, "along_x_y_and_z_at_300_k_w_per_m_k": [0.835, 0.704, 0.884], "by_temperature_w_per_m_k": {"100 K": 0.429, "150 K": 0.581, "200 K": 0.682, "250 K": 0.754, "300 K": 0.808, "400 K": 0.882, "500 K": 0.929, "600 K": 0.96}}, "dielectric_response": {"method": "Perturbation theory in r²SCAN+rVV10 by our DFT code, on a shifted 2×2×2 mesh, with the ions' part from the harmonic modes at Γ. One soft mode can dominate that part in a cell.", "known_error": "These weren't themselves checked against measurements. In 356 oxide cells both constants were a median 2% above those of a method in VASP, whose static constant erred by about 25% against measured oxides. That one was 1.6 to 1.8 times too high for five of nine films with much La or Zr, and only 0.4 to 0.6 of the four highest measured constants, those of Nb₂O₅, SrTa₂O₆, LaLuO₃ and a bismuth borate.", "electronic_dielectric_constant": 2.45, "static_dielectric_constant": 6.22, "mean_born_charges_e": {"Ca": 2.33, "O": -1.69, "Si": 3.14}}, "run_times": ["r²SCAN+rVV10 relaxation, perturbation theory with a field and Allen–Feldman sums in our DFT code (98 atoms): 450 s on 16 vCPUs (AMD EPYC)."]}